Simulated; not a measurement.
{"fragment": "MoF2", "formula": "MoF2", "face": "Mo₅Si₃(110)", "about": "Part of a network of reactions for the thermal atomic layer deposition of Mo5Si3 on itself. The slab was cut from the crystal at rev-vdW-DF2's lattice (a = 9.661, c = 4.905 Å), and is 6.8 Å thick, with its lowest 39% of atoms held and Si outermost. In rev-vdW-DF2 it had the lowest surface energy of 18 endings of 3 low-index faces that aren't polar, each in its smallest cell, at chemical potentials midway between those of the film's equilibria with its two neighbouring solids. In rev-vdW-DF2's tests of this slab with Cl, CO and an adatom, a finer k-mesh than the energies' moved an energy of adsorption by up to 0.01 eV (0.7%), a wider cell (where the site was the same) by 0.010 eV (0.5%), and more held layers by 0.11 eV (5.8%), where the percentages are of those energies' mean size.", "method": "Plane-wave PAW DFT. rev-vdW-DF2 made the structures and vibrations, from starts that learned potentials proposed, and r²SCAN+rVV10, optB88-vdW and RPBE are single points on those structures. optB88-vdW is close kin to rev-vdW-DF2, so their agreement shows little, and RPBE has no dispersion, so it binds large fragments too weakly. A star marks what is adsorbed. Each fragment is alone in its cell on a clean face, where a film that grows is crowded and rough. Energies are electronic, with no zero-point energy unless they say so. The slab is Mo30Si24, with its lowest 21 atoms held, in a cell of 1.01 nm² by 22.5 Å, with a dipole correction. Its k-mesh is 2×2 shifted for structures and 3×3 for energies, which are extrapolated from a Gaussian smearing of 0.2 eV. Each energy had a search for lower electronic states. rev-vdW-DF2's also tested for a magnet, and the other methods have spin only where it found one. Free molecules and solids were relaxed in rev-vdW-DF2 too, in cells and meshes of their own, and each method has one cutoff for them and the slab. Atoms count as bonded within 1.22 times the sum of their covalent radii plus 0.1 Å, and hollows of different stacking aren't told apart. Wavenumbers are with the slab held still, so by the reduced mass the stretch of a bond to one of its atoms is too low, by up to about half where that atom is much the lighter.", "search": "The learned potential PET-MAD relaxed 112 starts, which were made by docking it at random sites. It then tried 64 changes to the lowest. Another learned potential relaxed 144 more starts. DFT relaxed 5 of the proposed structures.", "known_errors": ["Against 9 binding energies of H, O and small molecules on Ru, Rh and Ir, derived from measurements, the mean absolute error was 0.33 eV (29% of the mean size) in rev-vdW-DF2, 0.49 (43%) in r²SCAN+rVV10, 0.33 (29%) in optB88-vdW and 0.29 (25%) in RPBE. In rev-vdW-DF2, all of them were too strong. RPBE's error is mostly that of NH₃ and two alkanes, which it binds too weakly or not at all. In rev-vdW-DF2, 7 differences between them of over 0.2 eV (0.61 on average) were 25% off, and 100% had the right sign. So rev-vdW-DF2 missed our pass mark (0.2 eV and 25%, with differences under 50% off and 85% right in sign). Trends between faces are barely tested. No measured case had a halogen, a precursor or a large ligand, or was on Mo or a compound.", "In all 26 whole reactions that were checked against tabulated enthalpies (of metal halides, carbonyls and RuO₄), all four methods put the way from the gaseous precursor to the film too far uphill, by a mean 1.6 to 1.9 eV a molecule (47% to 57% of the mean size). Their spread doesn't show this error, and how it's shared among the steps is unknown.", "A random 75 early fragments were searched again, about three times as hard and from another seed. In rev-vdW-DF2 that found a state over 0.1 eV lower (3% of a mean formation energy) in 6 of them, by at most 0.8 eV. The larger ones among them had had about 50 to 65 starts on PET-MAD, where later ones have 112."], "first_starts_that_became_something_else_on_PET-MAD": {"MoF* + F*": 61}, "formation_energy_eV": {"reaction": "Mo(solid) + 2 HF(g) → MoF2* + H2(g)", "rev-vdW-DF2": -1.08, "r²SCAN+rVV10": -1.28, "optB88-vdW": -1.27, "RPBE": -0.76, "range": "0.52 eV, 47% of their mean size (0.20 eV without RPBE)", "signs": "agree"}, "in_rev-vdW-DF2": {"bonded": "Mo to 3 Mo and 3 Si; F to 1 Mo", "bonds_to_the_slab_Å": {"Mo1–Si(s)": [2.43, 2.45, 2.46], "Mo1–Mo(s)": [2.89, 3.04, 3.13], "F3–Mo(s)": [2.11]}, "own_bonds_Å": {"Mo1–F2": 1.88, "Mo1–F3": 2.17}, "bader_charge_e": -0.36, "bader_charges_e": {"Mo1": 0.93, "F2": -0.6, "F3": -0.68}, "work_function_eV": {"clean": 4.92, "with_it": 5.49}, "d_band_centre_of_the_bonded_atoms_when_clean_eV": -0.35, "largest_move_of_a_slab_atom_Å": 0.18, "wavenumbers_cm-1": "76 91 123 146 182 228 258 397 624", "poses_and_their_eV_above_it_on_the_structures_mesh": [["Mo to 3 Mo and 3 Si; F to 1 Mo", 0.0], ["Mo to 2 Mo and 2 Si", 0.31], ["Mo to 3 Mo and 3 Si", 0.35], ["Mo to 3 Mo and 3 Si; F to 1 Mo (×2)", 0.43]], "structure_Å": "Mo1 0.00 0.00 0.84; F2 0.07 0.60 2.62; F3 2.00 -0.79 1.17; Mo(s) -0.65 -0.59 -2.06; Si(s) 0.96 1.28 -0.98; Mo(s) -1.72 1.87 -0.99; Mo(s) 1.88 -1.40 -0.85; Si(s) -2.28 -0.53 0.08; Si(s) -0.56 -2.25 0.06"}, "doubts": ["Some of these results are doubtful; see the notes after them."], "notes_on_the_results": {"doubts": ["In DFT 1 of its 5 starts didn't stay whole, and the lowest of those became MoF* + F*, so this minimum may be a high and short-lived one, whose energy is no guide to how strongly the face binds it."]}, "run_times": ["a search for a fragment's poses with the learned potential PET-MAD (57 atoms): 371 s on 16 vCPUs (Intel Xeon).", "relaxations with a learned potential, and not DFT (57 atoms): 10 s on one shared H100.", "rev-vdW-DF2 relaxation of a slab, 6 runs (54 to 57 atoms): 20 to 325 s each on 16 vCPUs (AMD EPYC, Intel Xeon).", "rev-vdW-DF2 single point on a slab, with a search for lower electronic states, 3 runs (54 to 57 atoms): 14 to 209 s each on 16 vCPUs (AMD EPYC, Intel Xeon).", "r²SCAN+rVV10 single point on a slab, with a search for lower electronic states, 2 runs (54 to 57 atoms): 83 to 105 s each on 16 vCPUs (AMD EPYC, Intel Xeon).", "optB88-vdW single point on a slab, with a search for lower electronic states, 2 runs (54 to 57 atoms): 19 to 94 s each on 16 vCPUs (AMD EPYC, Intel Xeon).", "RPBE single point on a slab, with a search for lower electronic states, 2 runs (54 to 57 atoms): 16 to 22 s each on 16 vCPUs (AMD EPYC).", "rev-vdW-DF2 force constants of an adsorbate by finite differences in the DFT code (57 atoms): 183 s on 16 vCPUs (AMD EPYC)."]}